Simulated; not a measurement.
{"formula": "Mg5Zr", "space_group": "C2/m", "property": "relaxed structure and formation energy", "method": {"name": "r²SCAN", "program": "dft", "known_error": "On alloys and other crystals with few anions or none in our tests, it missed measured formation enthalpies by 0.05 eV per atom and volumes by 1.5% on average. Its competing phases and elements may have used any of our builds. Put on one zero, their energies agreed within 0.13 meV per atom in nine of ten, but about one magnetic run in fifty ended in another state."}, "notes": ["A learned potential took the relaxation's first steps, and DFT finished it. No distortion of lower symmetry was looked for, except any that an order of spins or orbitals brings, so the crystal may be unstable against one.", "The hull is built from a list of measured and predicted phases of these elements, in the same method. Most of those were relaxed by a learned potential and then loosely by DFT, which in a few left the potential's cell as it was.", "In our tests the cohesive energies of 22 transition metals missed by 0.4 eV per atom on average, and a compound carries its elements' errors in proportion.", "The states at the Fermi level are averaged over about 0.1 eV.", "A label such as Mg1 counts that element's sites, in the structure's order.", "The formation energy is relative to hcp Mg and ω-Zr (lower in r²SCAN than its usual form)."], "structure": {"cell": {"a": 13.819, "b": 3.109, "c": 6.418, "beta": 102.88}, "sites": [["Mg", "2a", 0, 0, 0], ["Mg", "4i", 0.3329, 0, 0.1691], ["Mg", "4i", 0.3338, 0, 0.6649], ["Zr", "2c", 0, 0, 0.5]], "relaxed_in": "r²SCAN", "before_relaxation": {"source": "a calculated one from the Alexandria database", "space_group": "C2/m", "cell": {"a": 13.727, "b": 3.14, "c": 6.462, "beta": 103.12}, "sites": [["Mg", "2a", 0, 0, 0], ["Mg", "4i", 0.3332, 0, 0.1699], ["Mg", "4i", 0.3342, 0, 0.6644], ["Zr", "2c", 0, 0, 0.5]]}}, "values": {"formation_energy_eV_per_atom": 0.034, "energy_above_hull_meV_per_atom": 42, "cohesive_energy_eV_per_atom": 2.34, "band_gap_eV": 0.0, "states_at_fermi_level_per_eV_per_atom": 0.47, "unenhanced_sommerfeld_coefficient_mJ_per_K2_per_mol_of_atoms": 1.11, "density_g_per_cm3": 2.63, "volume_Å3_per_atom": 22.4, "magnetic_order": "none", "dimensions_of_bonding": 3, "is_polar": false, "nearest_neighbours_Å": {"Mg–Mg": 3.11, "Zr–Zr": 3.11}, "neighbours": {"Mg1": "10 Mg (2 at 3.11, 4 at 3.17 and 4 at 3.18 Å) and 2 Zr at 3.21 Å [cuboctahedron]", "Mg2": "10 Mg at 3.11 to 3.24 Å and 2 Zr at 3.17 Å [cuboctahedron]", "Mg3": "10 Mg at 3.11 to 3.24 Å and 2 Zr at 3.15 Å [cuboctahedron]", "Zr": "2 Zr at 3.11 Å and 10 Mg (4 at 3.15, 4 at 3.17 and 2 at 3.21 Å) [cuboctahedron]"}, "lowest_mixture_of_other_formulas": [{"formula": "Mg", "share_of_atoms": 0.667}, {"formula": "MgZr", "space_group": "P4/nmm", "share_of_atoms": 0.333, "formation_energy_eV_per_atom": -0.023, "structure_is_from": "OQMD"}], "energy_above_that_mixture_meV_per_atom": 42}, "notes_on_the_results": {"notes": ["Another structure of this formula, one from Alexandria in space group P4/mmm, lies 24 meV per atom below the crystal. That structure has a formation energy of 0.010 eV per atom and 22.3 Å³ per atom, and is listed with 6 atoms in its primitive cell. On its own mesh of k-points, that structure's gap is zero in r²SCAN.", "No lower state came from starting with parallel or opposed spins."]}, "run_times": {"relaxation_and_ground_state": ["The learned potential PET-MAD, first guess at the structure, which DFT may not use (6 atoms): 14 s on 4 vCPUs (AMD EPYC).", "r²SCAN single point, 8 runs (6 atoms): from 8 s (288 k-points, light settings) to 16 s (756 k-points) on 4 vCPUs (Intel Xeon), summing to 95 s.", "r²SCAN single point, 4 runs (12 atoms, 144 k-points, spin-polarised, light settings): 10 to 17 s each on 16 vCPUs (Intel Xeon), summing to 53 s.", "r²SCAN relaxation, 2 runs (6 atoms): 10 s (288 k-points, 5 steps) and 10 s (756 k-points, 4 steps) on 16 vCPUs (Intel Xeon).", "r²SCAN single point with band energies (6 atoms, 405 k-points, bands at 477 k-points): 11 s on 16 vCPUs (Intel Xeon).", "Together these used 30 vCPU-minutes."]}}